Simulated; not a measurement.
{"formula": "CuGaBr4", "space_group": "P-42c", "property": "orbital make-up of the electronic states", "method": {"name": "r²SCAN+rVV10, with Löwdin's projections of the states", "program": "our DFT code", "known_error": "In our tests on 61 crystals, our DFT code and VASP agreed within 0.05 eV on a centre and 1 point on a share nine times in ten, but another choice of orbitals often changes a share by 10 to 60% of itself, and typically moves a centre by 0.1 eV, or by 0.3 for an early metal's d and 0.7 for a metal's p."}, "notes": ["Our DFT code projects the states on free atoms' orbitals, made orthogonal by Löwdin's method, and our own script averages over energy, so counts and shares are approximate.", "A shell's centre is the mean energy of the middle 80% of its filled states, over all its element's atoms, and its marks are the means around their 10% and 90% points. Its count includes its share of the bonds, so a formally empty shell has one too.", "Energies are from the valence-band top, and states are counted down to −12 eV, or −17 for Ga 4s, Ga 4p and Br 4p. A shell may have gaps between its marks, so its centre is a mean and needn't be a level. Weight in a distant band can pull a mark far out, and the centre too.", "The shares of the highest filled and the lowest empty state are means over any states that are degenerate with them. Those within 0.3 eV can differ, since a flatter band nearby can outweigh that state.", "The rest of the states lies in shells that aren't named, such as most elements' outer s, or in no orbital, as between the atoms. Most metals' empty p shells aren't projected on, so their neighbours' counts and shares take in part of that weight.", "These states are calculated without spin–orbit coupling, which would split Br 4p.", "The remaining notes are on the crystal's structure and ground state.", "r²SCAN+rVV10 puts Cu's and Ag's filled d levels too high, so such a compound's gap is typically 1 to 2 eV too narrow, and can close."], "values": {"filled_shells": {"Cu 3d": {"electrons_per_atom": 9.9, "centre_eV": -0.6, "lower_mark_eV": -2.7, "upper_mark_eV": -0.1}, "Ga 4s": {"electrons_per_atom": 1.0, "centre_eV": -8.56, "lower_mark_eV": -16.0, "upper_mark_eV": -6.1}, "Ga 4p": {"electrons_per_atom": 1.6, "centre_eV": null, "lower_mark_eV": null, "upper_mark_eV": -3.1}, "Br 4p": {"electrons_per_atom": 5.3, "centre_eV": -3.35, "lower_mark_eV": -5.3, "upper_mark_eV": -1.6}}, "shares_within_0.3_eV_of_the_valence_band_top_percent": {"Cu 3d": 76, "Br 4p": 21, "Ga 4p": 1, "the rest": 2}, "shares_within_0.3_eV_of_the_conduction_band_bottom_percent": {"Ga 4s": 38, "Br 4p": 34, "Cu 3d": 1, "Ga 4p": 1, "the rest": 26}, "shares_of_the_highest_filled_state_percent": {"Cu 3d": 72, "Br 4p": 27, "the rest": 1}, "shares_of_the_lowest_empty_state_percent": {"Ga 4s": 37, "Br 4p": 30, "Cu 3d": 1, "the rest": 32}}, "structure": {"cell": {"a": 5.607, "c": 10.654}, "sites": [["Cu", "2e", 0, 0, 0], ["Ga", "2b", 0.5, 0, 0.25], ["Br", "8n", 0.2506, 0.2617, 0.6251]], "relaxed_in": "r²SCAN+rVV10", "starting_structure": "a calculated one from the Materials Project"}, "ground_state": {"method": "r²SCAN+rVV10", "program": "our DFT code", "energy_above_hull_meV_per_atom": 0, "magnetic_order": "none"}, "notes_on_the_results": {"notes": ["Part of Ga 4p lies far down, among the s bands, which pull its lower mark down to −16.0 eV, and can pull its centre too, which comes out at −7.65 eV, so neither is given as a value."]}, "run_times": {"this_property": ["Our DFT code, r²SCAN+rVV10 single point with density of states (12 atoms, 75 k-points, 600-point k-mesh for the density of states): 78 s on 16 vCPUs (Intel Xeon)."]}}